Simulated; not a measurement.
{"formula": "Ba3Nb2O8", "space_group": "R-3m", "property": "core-level binding energy in X-ray photoemission", "of": {"line": "Nb 3d5/2"}, "method": {"name": "HSE06 without the valence electrons' spin–orbit coupling, with a core electron taken out of one atom in a supercell of 52 atoms, and the valence electrons relaxed (ΔSCF)", "program": "dft", "known_error": "In our tests without moments, this calculation in HSE06 put 15 measured lines of elements past Ti too low by 0.4 to 2.8 eV, so only differences between one element's crystals should be set against measurements."}, "notes": ["The hole leaves the supercell charged. The DFT code adds 0.60 eV for its periodic images, with the electrons' permittivity of 3.5 to 3.6 that it gives in r²SCAN.", "Counted from the valence band's top, an energy tells as much of that top as of the atom's charge, and a spectrum that is counted from the Fermi level would lie higher.", "The energies are the calculation's own, with no measured line to set their scale. In the supercell, the DFT code's search for a lower state of the electrons was off. Satellites, vibrations and surfaces are left out.", "The remaining notes are on the crystal's structure and ground state.", "In a wide-gap oxide of Ti, V, Nb, Ta, Mo or W, the gap in r²SCAN is typically 0 to 15% below the measured edge of absorption, by our tests."], "values": {"binding_energy_from_the_valence_band_top_eV": 201.66, "counted_from": "the valence band's top"}, "structure": {"cell": {"a": 6.062, "c": 21.362}, "sites": [["Ba", "3a", 0, 0, 0], ["Ba", "6c", 0, 0, 0.1993], ["Nb", "6c", 0, 0, 0.4056], ["O", "6c", 0, 0, 0.3196], ["O", "18h", 0.1663, 0.8337, 0.5655]], "relaxed_in": "r²SCAN", "starting_structure": "a measured one from the Crystallography Open Database"}, "ground_state": {"method": "r²SCAN", "program": "dft", "energy_above_hull_meV_per_atom": 24, "magnetic_order": "none"}, "notes_on_the_results": {"notes": ["The same calculation in plain r²SCAN gives 203.57 eV. Part of that difference is the core's own, and alike in all of the element's crystals."]}, "run_times": {"this_property": ["HSE06 single point (13 atoms, 36 k-points): 30 s on 16 vCPUs (AMD EPYC).", "r²SCAN DFPT permittivity and Born charges with their ground state (13 atoms, 50 k-points): 22 s on 16 vCPUs (AMD EPYC).", "pydefect, image-charge correction: 1 s on 4 vCPUs (Intel Xeon).", "HSE06 ΔSCF core-level binding energy from a ground state and a spin-polarised core-hole run (52 atoms, 9 k-points): 9.8 min on 16 vCPUs (AMD EPYC).", "r²SCAN single point (13 atoms, 36 k-points): 2 s on 4 vCPUs (AMD EPYC).", "r²SCAN ΔSCF core-level binding energy from a ground state and a spin-polarised core-hole run (52 atoms, 9 k-points): 32 s on 16 vCPUs (AMD EPYC).", "Together these used 3.0 vCPU-hours."]}}